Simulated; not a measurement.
{"material": "amorphous SiO₂/largely crystalline HfO₂ with an oxide layer of 50% Ho and 50% W", "family": "dipole layers between amorphous silica and largely crystalline hafnia", "design": {"dopant": "W", "codopant": "Ho", "share": 50}, "added_cations_1e14_per_cm2": {"Ho": 3.63, "W": 3.63}, "method": "Learned potentials made this structure. NEP89 quenched the two films, and PET-MAD relaxed them, and then, with every mass set to 25 u, melted the middle of the stack at 5000 K, held it at 3200 K for 4.5 ps, cooled it to 1400 K in 9 ps and then to 100 K, and relaxed it. r²SCAN in our DFT code at 500 eV (PAW, Γ point, dipole correction) then relaxed it for up to 12 steps, towards 0.12 eV/Å. Atoms tagged 0 stayed where the potentials put them, and those tagged 2 moved as one body. The undoped stacks' and crystalline oxides' values were calculated beforehand in our DFT code, with the same PAW files. A threshold shift is the vacuum step of a blank, which is the same stack with a layer of HfO₂, less this stack's. The learned potential is poor for open 4f shells, so it melted Y in place of Ho, and only the DFT relaxation tells the two apart. There Ho is trivalent, with its 4f electrons held in the core, so their levels are left out of the gap.", "check_against_measurements": "This method missed its check: for six elements, differences between mean shifts were 0.32 V off, where 0.25 was allowed and predicting no change gives 0.44. That supports a large change's direction, and not its size. The other quantities are unchecked. No measured shift was compared for Ho. No measured shift was compared for W.", "limits": "There is no silicon channel, gate metal or fixed charge, and the layer was put at the interface by hand. The potentials have no explicit long-range electrostatics. PET-MAD's energies favour large dipoles more than r²SCAN's do, so it probably exaggerates differences between layers. The slab's free faces can set its gap. The melt's height is fixed by an assumed volume for each oxide, which the added thickness mostly repeats.", "note": "This is one small glass. Its step scatters from glass to glass by 0.6 to 1.2 V, depending on the layer, so only the mean of many is a prediction. A state's shares are as our DFT code divides it among the atoms, and another division would give other shares.", "caution": "Some of these results are doubtful; see the notes after them.", "zero_of_the_shifts": "The blank only adds HfO₂ to HfO₂, which should shift nothing, yet its vacuum step lies 0.26 ± 0.05 V from that of the stack with no layer, for an unknown cause. So the zero of these shifts is unsure by about that much, and those from the blank were mostly more negative than the measured ones. This layer's mean shift is negative from the blank and positive from the stack with no layer, so the calculation doesn't show which way it moves a threshold.", "threshold_shift_of_all_cells_V": {"mean": -0.226, "standard_error": 0.082, "cells": 126, "mean_from_the_stack_with_no_layer": 0.037}, "r2SCAN": {"vacuum_step_hafnia_less_silica_eV": -1.232, "slab_gap_eV": 3.274, "highest_filled_state_shares": {"Si": 0.0, "O": 0.95, "Hf": 0.05, "Ho": 0.0, "W": 0.0}, "lowest_empty_state_shares": {"Si": 0.0, "O": 0.39, "Hf": 0.04, "Ho": 0.04, "W": 0.53}, "threshold_shift_V": -0.14, "largest_force_left_eV_per_angstrom": 0.1, "dopants": {"Ho": {"effective_coordination_number": 5.15, "oxygen_bond_angstrom": 2.217, "share_of_its_oxygens_on_Si": 0.37, "share_of_its_oxygens_on_Hf": 0.21}, "W": {"effective_coordination_number": 4.14, "oxygen_bond_angstrom": 1.817, "share_of_its_oxygens_on_Si": 0.06, "share_of_its_oxygens_on_Hf": 0.5}}, "Si_O_Si_bridges": 45, "oxygens_on_one_Si": 6, "O_O_bonds": 0}, "structure_from_the_learned_potentials": {"cell_angstrom": [10.5, 10.5, 30.0], "elements": "Si Si Si O Si O Si O O O O Si Si Si Si O O Si O Si Si O O Si O Si O O Si O O Si O Si O Si Si O Si Si Si O O O O O O O O Si O O O O Si O O O O O O O O O O O O O O O O O O Hf Hf O O O O O O O O O Hf O O O O O O O O Hf O O O Hf O Hf O O Hf O Hf Hf Hf O O O Hf O O Hf Hf O O Hf O O Hf Hf O O O Hf Hf O O Hf Hf O Hf O O O O Hf Hf O O Hf O O O O Ho Ho O O O O O O O Ho W O O W O O O W O O O W Ho O", "tags": "10111100011101110101110110100110100001000111000001010100100100000101011121111211211122212221211122121122112222222211222211212111121121211212122111111111111111111111111111", "positions_angstrom": [[3.185, 5.294, 11.227], [4.583, 10.281, 6.189], [5.521, 7.049, 11.331], [6.409, 8.921, 14.224], [0.509, 9.082, 11.523], [8.626, 3.798, 10.034], [7.96, 3.932, 8.574], [3.571, 0.845, 5.431], [2.392, 4.998, 7.693], [1.783, 10.037, 11.688], [5.802, 6.924, 9.738], [8.42, 6.324, 12.0], [2.43, 1.911, 5.948], [1.972, 1.087, 11.3], [4.972, 2.863, 10.548], [2.81, 1.024, 9.923], [4.439, 0.126, 7.792], [4.295, 1.424, 12.89], [9.932, 1.533, 7.447], [7.913, 3.494, 11.435], [9.499, 1.042, 11.309], [4.141, 9.528, 16.657], [4.771, 2.489, 8.97], [4.941, 8.96, 13.482], [6.349, 3.593, 11.018], [3.667, 1.329, 8.593], [3.028, 6.221, 9.87], [2.744, 3.464, 5.52], [8.448, 7.494, 6.746], [0.865, 7.687, 12.098], [2.258, 5.549, 15.518], [3.612, 7.319, 6.476], [1.98, 5.17, 12.243], [7.721, 10.218, 6.007], [0.664, 5.128, 5.827], [2.115, 6.365, 8.524], [6.062, 6.389, 8.214], [8.456, 2.071, 12.056], [2.249, 4.91, 6.068], [8.604, 1.15, 8.301], [9.87, 1.815, 5.843], [3.706, 3.801, 10.831], [0.01, 8.867, 9.995], [8.965, 6.708, 10.516], [9.361, 3.34, 5.506], [0.924, 1.578, 5.378], [7.606, 2.42, 8.116], [9.434, 7.773, 8.024], [8.337, 8.736, 5.705], [10.0, 7.415, 9.468], [4.711, 6.505, 7.354], [4.285, 10.419, 13.5], [7.852, 10.403, 7.62], [0.471, 1.712, 11.167], [9.651, 4.77, 6.25], [9.295, 4.494, 7.822], [0.645, 6.353, 9.151], [6.132, 10.405, 5.662], [3.072, 6.178, 5.42], [8.381, 4.727, 12.369], [4.128, 8.732, 5.89], [7.008, 7.414, 7.44], [8.808, 6.131, 5.915], [6.715, 4.896, 8.204], [2.352, 7.602, 7.486], [9.691, 10.088, 12.153], [8.712, 0.802, 5.264], [4.996, 8.479, 11.936], [2.51, 1.845, 7.575], [8.892, 0.781, 9.841], [6.924, 6.885, 12.106], [2.74, 1.783, 12.541], [8.691, 1.761, 24.663], [0.798, 8.667, 19.012], [8.625, 10.396, 20.669], [4.504, 5.965, 11.923], [4.645, 1.758, 21.087], [8.661, 3.512, 22.708], [9.215, 7.024, 13.205], [2.128, 0.292, 15.736], [1.007, 8.747, 24.736], [7.326, 8.847, 20.774], [6.953, 6.492, 19.949], [5.025, 1.49, 11.43], [4.816, 5.249, 23.192], [8.695, 8.754, 24.672], [8.658, 0.0, 22.716], [4.493, 5.206, 20.765], [5.936, 3.503, 22.896], [3.446, 1.754, 24.675], [8.664, 7.011, 22.707], [1.889, 1.686, 20.902], [0.691, 7.006, 22.907], [0.393, 5.399, 19.37], [9.816, 7.265, 18.995], [6.431, 3.62, 18.954], [3.447, 8.744, 24.663], [7.405, 7.002, 24.289], [4.555, 8.769, 21.098], [10.071, 5.258, 23.194], [7.225, 0.625, 19.342], [9.345, 1.653, 17.772], [7.4, 3.507, 24.289], [3.412, 6.983, 22.715], [8.629, 7.139, 20.647], [3.138, 0.093, 20.641], [10.071, 8.752, 23.206], [3.406, 0.006, 22.718], [3.407, 3.494, 22.709], [3.445, 5.24, 24.669], [10.072, 1.755, 23.201], [1.004, 1.755, 24.731], [1.002, 5.255, 24.727], [7.403, 0.004, 24.297], [3.422, 0.935, 17.359], [9.443, 9.648, 16.269], [0.684, 3.505, 22.91], [2.156, 0.001, 24.306], [6.256, 8.75, 24.72], [0.685, 0.002, 22.923], [5.685, 5.432, 18.942], [2.905, 3.427, 20.597], [6.25, 5.254, 24.718], [9.714, 10.064, 18.935], [8.692, 5.262, 24.659], [0.362, 1.653, 19.256], [5.815, 8.89, 19.478], [7.016, 9.216, 17.699], [9.762, 1.57, 20.899], [2.155, 6.997, 24.299], [3.218, 6.919, 20.52], [1.822, 0.273, 18.707], [4.815, 1.754, 23.198], [4.633, 7.368, 18.896], [6.253, 1.76, 24.722], [9.775, 5.462, 20.986], [1.968, 5.205, 20.823], [4.823, 8.748, 23.196], [5.622, 1.906, 19.244], [5.93, 0.004, 22.912], [9.914, 8.802, 21.099], [2.155, 3.501, 24.297], [5.937, 6.999, 22.898], [9.285, 5.0, 17.943], [3.983, 8.11, 14.567], [4.911, 4.539, 15.573], [8.641, 8.777, 14.265], [5.865, 7.892, 16.234], [1.235, 8.386, 14.576], [5.292, 1.662, 17.196], [3.594, 2.424, 18.933], [1.064, 3.486, 19.098], [1.793, 6.835, 19.04], [7.992, 7.339, 15.724], [2.791, 2.724, 16.362], [0.931, 6.305, 13.695], [2.493, 9.06, 15.664], [4.503, 10.448, 19.101], [1.69, 8.494, 17.152], [8.534, 5.6, 16.409], [5.062, 2.351, 13.913], [6.609, 6.013, 17.226], [3.714, 5.005, 18.007], [8.396, 0.124, 17.306], [7.534, 0.872, 15.946], [2.1, 8.832, 20.542], [7.876, 4.188, 15.564], [3.339, 4.436, 16.351], [6.274, 2.704, 15.546], [10.033, 5.789, 15.494]]}, "structure_after_r2SCAN": {"cell_angstrom": [10.5, 10.5, 30.0], "elements": "Si Si Si O Si O Si O O O O Si Si Si Si O O Si O Si Si O O Si O Si O O Si O O Si O Si O Si Si O Si Si Si O O O O O O O O Si O O O O Si O O O O O O O O O O O O O O O O O O Hf Hf O O O O O O O O O Hf O O O O O O O O Hf O O O Hf O Hf O O Hf O Hf Hf Hf O O O Hf O O Hf Hf O O Hf O O Hf Hf O O O Hf Hf O O Hf Hf O Hf O O O O Hf Hf O O Hf O O O O Ho Ho O O O O O O O Ho W O O W O O O W O O O W Ho O", "tags": "10111100011101110101110110100110100001000111000001010100100100000101011121111211211122212221211122121122112222222211222211212111121121211212122111111111111111111111111111", "positions_angstrom": [[3.2, 5.367, 11.249], [4.583, 10.281, 6.189], [5.551, 7.111, 11.326], [6.568, 9.221, 14.087], [0.5, 9.153, 11.474], [8.638, 3.826, 10.03], [7.96, 3.932, 8.574], [3.571, 0.845, 5.431], [2.392, 4.998, 7.693], [1.768, 10.096, 11.68], [5.819, 6.932, 9.737], [8.444, 6.41, 12.033], [2.43, 1.911, 5.948], [1.952, 1.139, 11.275], [4.972, 2.917, 10.537], [2.814, 1.032, 9.921], [4.439, 0.126, 7.792], [4.243, 1.515, 12.875], [9.932, 1.533, 7.447], [7.923, 3.568, 11.431], [9.486, 1.112, 11.293], [4.286, 9.923, 16.551], [4.771, 2.489, 8.97], [5.065, 9.102, 13.423], [6.356, 3.644, 11.016], [3.667, 1.329, 8.593], [3.032, 6.252, 9.868], [2.744, 3.464, 5.52], [8.448, 7.494, 6.746], [0.813, 7.752, 12.05], [2.275, 5.9, 15.564], [3.612, 7.319, 6.476], [2.015, 5.277, 12.298], [7.721, 10.218, 6.007], [0.664, 5.128, 5.827], [2.115, 6.365, 8.524], [6.062, 6.389, 8.214], [8.463, 2.142, 12.059], [2.249, 4.91, 6.068], [8.604, 1.15, 8.301], [9.87, 1.815, 5.843], [3.726, 3.876, 10.836], [0.015, 8.924, 9.947], [8.974, 6.776, 10.538], [9.361, 3.34, 5.506], [0.924, 1.578, 5.378], [7.606, 2.42, 8.116], [9.434, 7.773, 8.024], [8.337, 8.736, 5.705], [10.009, 7.448, 9.47], [4.711, 6.505, 7.354], [4.246, 10.49, 13.449], [7.852, 10.403, 7.62], [0.456, 1.766, 11.116], [9.651, 4.77, 6.25], [9.295, 4.494, 7.822], [0.649, 6.374, 9.164], [6.132, 10.405, 5.662], [3.072, 6.178, 5.42], [8.392, 4.798, 12.368], [4.128, 8.732, 5.89], [7.008, 7.414, 7.44], [8.808, 6.131, 5.915], [6.715, 4.896, 8.204], [2.352, 7.602, 7.486], [9.691, 10.155, 12.127], [8.712, 0.802, 5.264], [5.066, 8.574, 11.892], [2.51, 1.845, 7.575], [8.86, 0.804, 9.848], [6.935, 6.931, 12.122], [2.695, 1.862, 12.51], [8.722, 2.318, 24.536], [0.876, 9.176, 18.859], [8.701, 10.961, 20.527], [4.513, 6.058, 11.931], [4.739, 2.265, 20.963], [8.692, 4.068, 22.582], [9.218, 7.138, 13.236], [2.294, 0.64, 15.527], [1.037, 9.304, 24.61], [7.374, 9.463, 20.714], [6.935, 7.29, 19.671], [5.015, 1.56, 11.441], [4.846, 5.806, 23.066], [8.726, 9.31, 24.546], [8.689, 0.557, 22.59], [4.55, 5.778, 20.712], [5.966, 4.059, 22.77], [3.476, 2.31, 24.548], [8.695, 7.568, 22.58], [1.96, 2.226, 20.779], [0.722, 7.562, 22.78], [0.414, 5.91, 19.284], [9.858, 7.786, 18.877], [6.462, 4.164, 19.12], [3.478, 9.301, 24.536], [7.436, 7.559, 24.162], [4.602, 9.3, 20.976], [10.102, 5.814, 23.067], [7.404, 1.24, 19.126], [9.544, 2.105, 17.551], [7.43, 4.064, 24.162], [3.443, 7.539, 22.588], [8.668, 7.726, 20.518], [3.234, 0.645, 20.483], [10.102, 9.309, 23.079], [3.436, 0.563, 22.591], [3.437, 4.05, 22.582], [3.476, 5.797, 24.542], [10.103, 2.311, 23.074], [1.035, 2.312, 24.604], [1.033, 5.812, 24.6], [7.434, 0.561, 24.17], [3.517, 1.342, 17.234], [9.451, 10.097, 16.078], [0.714, 4.061, 22.784], [2.187, 0.557, 24.179], [6.287, 9.307, 24.594], [0.715, 0.559, 22.796], [5.703, 5.945, 18.874], [2.973, 3.952, 20.457], [6.281, 5.81, 24.591], [9.784, 10.555, 18.806], [8.723, 5.818, 24.533], [0.463, 2.184, 19.103], [5.895, 9.27, 19.397], [7.117, 9.679, 17.636], [9.843, 2.121, 20.736], [2.186, 7.553, 24.173], [3.23, 7.456, 20.416], [1.905, 0.765, 18.561], [4.845, 2.311, 23.072], [4.581, 7.83, 18.806], [6.283, 2.316, 24.595], [9.777, 6.027, 20.876], [2.001, 5.711, 20.711], [4.854, 9.305, 23.069], [5.715, 2.396, 19.125], [5.961, 0.56, 22.785], [9.95, 9.337, 20.972], [2.186, 4.057, 24.171], [5.968, 7.556, 22.771], [9.229, 5.448, 17.968], [4.249, 8.274, 14.612], [4.855, 4.814, 15.463], [8.744, 9.02, 14.174], [6.021, 8.329, 16.184], [1.549, 8.581, 14.424], [5.324, 2.246, 17.082], [3.642, 2.795, 18.85], [1.145, 4.022, 18.944], [1.812, 7.338, 18.935], [8.121, 7.718, 15.741], [2.696, 3.096, 16.348], [0.994, 6.488, 13.71], [2.683, 9.412, 15.537], [4.633, 10.91, 18.958], [1.782, 8.966, 17.012], [8.566, 5.961, 16.371], [4.956, 2.461, 13.913], [6.557, 6.392, 17.095], [3.797, 5.35, 18.013], [8.498, 0.605, 17.192], [7.541, 1.371, 15.919], [2.162, 9.378, 20.39], [7.874, 4.562, 15.532], [3.352, 4.768, 16.361], [6.282, 3.096, 15.36], [10.094, 6.055, 15.496]]}, "notes_on_the_results": {"known_limit": "Where our DFT code holds a lanthanide's 4f shell in the core, it uses pslibrary's PAW files with an added f projector. That projector was set by agreement with VASP, so a repeat in VASP isn't wholly independent. "}, "run_times": ["melt and quench of 2 cells with the learned potential PET-MAD, 64 runs (170 atoms): 2,266 to 6,085 s each on 4 vCPUs (AMD EPYC, Intel Xeon).", "r²SCAN relaxation in our DFT code, 127 runs (170 atoms): 151 to 2,371 s each on 16 vCPUs (AMD EPYC, Intel Xeon).", "HSE06 single point in our DFT code, 4 runs (170 atoms): 523 to 592 s each on 16 vCPUs (AMD EPYC)."]}